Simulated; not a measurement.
{"formula": "LaSb3Te6", "space_group": "P2_1/m", "property": "point defect", "of": {"defect": "Mg on La's site"}, "method": {"name": "HSE06 supercell at one k-point, with the atoms held where r²SCAN+rVV10 left them after a search in PBEsol, and corrected for its size", "program": "VASP 6.6.1, with our DFT code for the band gap and the permittivities, and pydefect 0.10.1 for the correction"}, "notes": ["Charges from +1 to −1 were calculated, in a supercell of 60 atoms whose images lie 12.9 Å apart. There, at one mean-value k-point, away from Γ, VASP relaxed nine defect structures with PBEsol, and then, with r²SCAN+rVV10, the best at each charge that the defect held. A relaxation stops, often at its first step in the second functional, once it is predicted to gain under 4 meV more in the first or 8 meV in the second, and that gain is counted. One that runs out of steps may have up to 50 meV left. The size correction (after Kumagai and Oba) uses a static permittivity of 23 to 55 by axis.", "Only the nearest neighbours are listed, so longer bonds may be left out.", "The remaining notes are on the crystal's structure and ground state.", "Without spin–orbit coupling, a narrow gap in r²SCAN+rVV10 of a compound of Sb, Te, Hg or Tl can be too wide as well as too narrow.", "With spin–orbit coupling a gap in r²SCAN+rVV10 is usually too narrow, so it needn't be nearer the real one than the gap without."], "caution": "Some of these results are doubtful; see the notes after them.", "structure": {"cell": {"a": 13.04, "b": 4.298, "c": 13.028, "beta": 109.71}, "sites": [["La", "2e", 0.1941, 0.25, 0.0425], ["Sb", "2e", 0.3466, 0.25, 0.4537], ["Sb", "2e", 0.6073, 0.25, 0.1432], ["Sb", "2e", 0.9508, 0.25, 0.6917], ["Te", "2e", 0.1286, 0.25, 0.476], ["Te", "2e", 0.2346, 0.25, 0.798], ["Te", "2e", 0.5659, 0.25, 0.3867], ["Te", "2e", 0.6013, 0.25, 0.9208], ["Te", "2e", 0.756, 0.25, 0.7456], ["Te", "2e", 0.9743, 0.25, 0.1141]], "relaxed_in": "r²SCAN+rVV10", "starting_structure": "a guess, made by putting other elements into a known structure and scaling its cell"}, "values": {"host_band_gap_eV": 0.83, "stable_charges": [0, -1], "transition_levels": [{"charges": "0/-1", "above_valence_band_eV": null, "below_conduction_band_eV": null}]}, "ground_state": {"method": "r²SCAN+rVV10", "program": "our DFT code", "energy_above_hull_meV_per_atom": 33, "magnetic_order": "none"}, "notes_on_the_results": {"notes": ["VASP then ran HSE06 on three of the defect's structures and on the perfect cell, with the atoms held. Those are the states that were stable in r²SCAN or might become so, and the hybrid hasn't tested any other charge. The valence-band top is the perfect cell's highest level, moved by r²SCAN's step from its k-point to the true top, and the gap of 0.8 eV is HSE06's by our DFT code. These values leave out spin–orbit coupling, which narrows the ground state's gap by 0.18 eV.", "A carrier is widely spread in the hybrid. In so small a cell its exchange with itself and the size correction then make its level too deep, so that isn't settled. In our tests such acceptors came out 0.15 to 0.35 eV deeper than measured.", "As the Fermi level rises through the gap, the defect's charge goes from 0 to −1. (0/−1) isn't settled, and came out 0.05 eV above the valence-band top and 0.79 eV below the conduction-band bottom. No positive state was found to be stable in the gap (though the crossing (+1/0) lies only 0.05 eV inside the valence band).", "Counting from the valence-band top, the study from r²SCAN+rVV10's energies, in the same gap, has (0/−1) shallow, under 0.01 eV from the valence-band top by a hydrogen-like model.", "At a charge of −1, it has 5 Te at 2.89 to 3.26 Å, where La had 8 Te at 3.25 to 3.40 Å (of which 3 Te are now 3.56 to 4.03 Å away), and lies 0.7 Å off the site. At a charge of 0, with one unpaired electron and 33% of the atoms' spin on two Te, it has 5 Te at 2.85 to 3.06 Å, where La had 8 Te at 3.25 to 3.40 Å (of which 3 Te are now 3.94 to 4.17 Å away), and lies 0.9 Å off the site.", "At a charge of 0 a carrier has a wide orbital, which in so small a cell gains up to 0.06 eV too much by exchange with itself, so it may be bound that much less.", "The remaining notes are on the crystal's structure and ground state.", "The ground state's band edges weren't searched for again with spin–orbit coupling, so its gap with that may be too wide."], "on_the_method": {"known_error": "Only two deep acceptors' levels were checked, which were 0.06 and 0.13 eV deeper than measured."}}, "run_times": {"this_property": ["Our DFT code, r²SCAN single point (20 atoms, 18 k-points): 24 s on 4 vCPUs (AMD EPYC).", "Our DFT code, r²SCAN single point (20 atoms, 56 k-points): 14 s on 16 vCPUs (AMD EPYC).", "Our DFT code, r²SCAN single point with band energies, 5 runs (20 atoms): from 13 s (36 k-points, bands at 4 k-points) to 44 s (40 k-points, bands at 86 k-points) on 16 vCPUs, summing to 2.1 min.", "Our DFT code, HSE06 single point with band energies (20 atoms, 18 k-points, bands at 3 k-points): 3.8 min on 32 vCPUs (Intel Xeon).", "Our DFT code, r²SCAN DFPT Γ-point phonons, permittivity and Born charges with their ground state (20 atoms, 56 k-points, 312-point k-mesh for the density and further k-points of its own for the field's response): 5.5 min on 32 vCPUs (AMD EPYC).", "pydefect, finite-size charge corrections, 10 runs: 2 to 3 s each on 4 vCPUs (AMD EPYC), summing to 26 s.", "Its runs, timed or not, include those on the perfect crystal, and the semilocal search for the defect's structures."]}}